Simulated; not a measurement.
{"formula": "RaLa2F8", "space_group": "C2/m", "property": "relaxed structure and formation energy", "method": {"name": "r²SCAN", "program": "dft", "known_error": "On oxides and halides in our tests, it missed measured formation enthalpies by 0.07 eV per atom and volumes by 1% on average."}, "notes": ["A learned potential took the relaxation's first steps, and DFT finished it. No distortion of lower symmetry was looked for, except any that an order of spins or orbitals brings, so the crystal may be unstable against one.", "The values with spin–orbit coupling rest on a further run, with no atom moved. All the others leave it out.", "The hull is built from a list of measured and predicted phases of these elements, in the same method. Most of those were relaxed by a learned potential and then loosely by DFT, which in a few left the potential's cell as it was.", "A label such as F1 counts that element's sites, in the structure's order.", "The formation energy is relative to bcc Ra, double hcp La and F₂ molecules.", "Our list of phases has no other structure of this formula, so none was compared.", "Nearly all the compounds of Ra from which the hull is built are copies of like elements' compounds, so a missing competing phase is likelier than usual.", "Radium has no stable isotope, so this crystal is radioactive.", "The gap of a halide in r²SCAN is typically 25 to 35% too narrow, by our tests."], "values": {"formation_energy_eV_per_atom": -4.376, "energy_above_hull_meV_per_atom": 13, "cohesive_energy_eV_per_atom": 5.86, "band_gap_eV": 7.37, "gap_is_direct": false, "least_direct_gap_eV": 7.39, "density_g_per_cm3": 6.01, "volume_Å3_per_atom": 16.48, "magnetic_order": "none", "formation_energy_with_spin_orbit_eV_per_atom": -4.375, "band_gap_with_spin_orbit_eV": 7.28, "least_direct_gap_with_spin_orbit_eV": 7.3, "dimensions_of_bonding": 3, "is_polar": false, "nearest_neighbours_Å": {"La–F": 2.38, "Ra–F": 2.79}, "neighbours": {"Ra": "12 F at 2.79 to 3.05 Å [RaF₁₂ cuboctahedron]", "La": "8 F at 2.38 to 2.47 Å", "F1": "2 La at 2.38 Å (140° apart) and 1 Ra at 2.79 Å", "F2": "2 La at 2.42 Å (109° apart) and 1 Ra at 2.81 Å", "F3": "2 La at 2.43 and 2.47 Å (111° apart) and 2 Ra at 3.01 and 3.05 Å"}, "shortest_distances_of_other_pairs_Å": {"La–La": 3.93}, "lowest_mixture_of_other_formulas": [{"formula": "LaF3", "space_group": "P-3c1", "share_of_atoms": 0.727, "formation_energy_eV_per_atom": -4.508, "structure_is_from": "the Materials Project"}, {"formula": "RaF2", "space_group": "Fm-3m", "share_of_atoms": 0.273, "formation_energy_eV_per_atom": -4.072}], "energy_above_that_mixture_meV_per_atom": 13}, "structure": {"cell": {"a": 7.394, "b": 11.145, "c": 4.479, "beta": 100.75}, "sites": [["Ra", "2a", 0, 0, 0], ["La", "4h", 0, 0.3238, 0.5], ["F", "4g", 0, 0.2504, 0], ["F", "4i", 0.3831, 0, 0.2129], ["F", "8j", 0.1856, 0.1379, 0.5626]], "relaxed_in": "r²SCAN", "before_relaxation": {"source": "a guess, made by putting other elements into another crystal's structure, with its cell estimated from like compounds, by learned potentials and a fit to DFT's volumes", "space_group": "C2/m", "cell": {"a": 7.429, "b": 11.21, "c": 4.49, "beta": 100.89}, "sites": [["Ra", "2a", 0, 0, 0], ["La", "4h", 0, 0.3243, 0.5], ["F", "4g", 0, 0.2533, 0], ["F", "4i", 0.3822, 0, 0.2162], ["F", "8j", 0.1854, 0.1383, 0.5623]]}}, "notes_on_the_results": {"notes": ["Through its 12 F, Ra shares faces with 2 Ra and 4 La, edges with 4 La, and corners with 4 La. Through its 8 F, La shares faces with 2 Ra, edges with 2 Ra and 3 La, and corners with 2 Ra and 2 La.", "The relaxed crystal is itself among the listed phases, one built by analogy with a form of BaY₂F₈.", "No moments survive from a start with parallel spins.", "The band gap is indirect, from Γ to the zone-boundary point k = (0, 1, 0). The least direct gap lies at a point near k = (0, 0.57, 0). Here k is in the reciprocal axes of the conventional cell."]}, "run_times": {"relaxation_and_ground_state": ["The learned potential PET-MAD, first guess at the structure, which DFT may not use (11 atoms): 16 s on 4 vCPUs (AMD EPYC).", "r²SCAN single point, 3 runs (11 atoms): from 4 s (36 k-points) to 16 s (54 k-points, spin-polarised) on 4 vCPUs (AMD EPYC), summing to 35 s.", "r²SCAN relaxation (11 atoms, 54 k-points, 6 steps): 26 s on 4 vCPUs (AMD EPYC).", "r²SCAN single point with band energies, 2 runs (11 atoms, 54 k-points): 7 s (bands at 20 k-points) and 18 s (bands at 89 k-points) on 4 vCPUs (AMD EPYC).", "r²SCAN+SOC single point with band energies (11 atoms, 36 k-points, bands at 11 k-points): 29 s on 16 vCPUs (Intel Xeon).", "Together these used 15 vCPU-minutes."]}}